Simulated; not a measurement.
{"formula": "Pb6B10O21", "space_group": "P-1", "property": "band gap", "method": {"name": "HSE06, without phonons or spin–orbit coupling, but for the values that name the coupling", "program": "dft", "known_error": "In our tests on 56 compounds of Tl, Pb or Bi, HSE06 without spin–orbit coupling missed the measured gap by 0.5 eV on average, and was usually too wide."}, "notes": ["The change that spin–orbit coupling makes to the gap is from HSE06 made self-consistent with it.", "In our tests on 16 gaps under 4 eV, HSE06 with the coupling was 0.2 eV narrower than measured on average, and it can be 1 eV narrower in an ionic crystal.", "Coordinates of k are in the reciprocal axes of the conventional cell."], "values": {"band_gap_eV": 4.36, "gap_type": "indirect", "valence_top_at": "Γ", "conduction_bottom_at": "zone-boundary point k = (0.5, 0, 0)", "least_direct_gap_eV": 4.81, "least_direct_gap_at": "zone-boundary point k = (0.5, 0, 0.5)", "band_gap_with_spin_orbit_eV": 4.14, "least_direct_gap_with_spin_orbit_eV": 4.59}, "structure": {"cell": {"a": 6.848, "b": 7.007, "c": 11.185, "alpha": 82.92, "beta": 78.3, "gamma": 61.16}, "sites": [["Pb", "2i", 0.0344, 0.7608, 0.5898], ["Pb", "2i", 0.241, 0.2638, 0.064], ["Pb", "2i", 0.3438, 0.1433, 0.6986], ["B", "2i", 0.1674, 0.5344, 0.2979], ["B", "2i", 0.2179, 0.869, 0.9451], ["B", "2i", 0.2768, 0.8255, 0.2415], ["B", "2i", 0.4444, 0.5672, 0.796], ["B", "2i", 0.4727, 0.3291, 0.4272], ["O", "1a", 0, 0, 0], ["O", "2i", 0.0312, 0.4816, 0.7112], ["O", "2i", 0.1135, 0.7674, 0.2938], ["O", "2i", 0.2328, 0.0375, 0.2379], ["O", "2i", 0.2455, 0.4286, 0.4179], ["O", "2i", 0.2604, 0.6828, 0.8919], ["O", "2i", 0.3519, 0.4227, 0.2002], ["O", "2i", 0.3717, 0.6641, 0.6739], ["O", "2i", 0.3737, 0.9359, 0.9455], ["O", "2i", 0.4475, 0.7778, 0.471], ["O", "2i", 0.4989, 0.6697, 0.2001]], "relaxed_in": "r²SCAN", "starting_structure": "a measured one from the Crystallography Open Database"}, "ground_state": {"method": "r²SCAN", "program": "dft", "energy_above_hull_meV_per_atom": 1, "band_gap_eV": 3.62, "band_gap_with_spin_orbit_eV": 3.4, "magnetic_order": "none"}, "run_times": {"this_property": ["HSE06 single point with band energies, 2 runs (37 atoms): 32 s (12 k-points, bands at 2 k-points) and 56 s (18 k-points, bands at 7 k-points) on 16 vCPUs (AMD EPYC).", "HSE06+SOC single point with band energies (37 atoms, 12 k-points, bands at 2 k-points): 3.0 min on 32 vCPUs (AMD EPYC).", "Together these used 2.0 vCPU-hours."]}}